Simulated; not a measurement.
{"formula": "BaAg2O2", "space_group": "I4_1/amd", "property": "point defect", "of": {"defect": "K on Ba's site"}, "method": {"name": "r²SCAN supercell at one k-point, searched from several starting structures in PBEsol, relaxed in VASP, given its energies by single points in our DFT code, corrected for its size, and set against HSE06's band edges", "program": "VASP 6.6.1 for the supercells' structures, with our DFT code for their energies, our DFT code for the band edges and the permittivity, and pydefect 0.10.1 for the correction", "known_error": "Twenty-four acceptors' levels were 0.26 eV from measured ones on average, and mostly too deep; formation energies were 0.5 eV off for Schottky and Frenkel pairs, nearly all in halides, and a like calculation of neutral oxygen vacancies was 0.8 eV off. All those tests but the oxygen vacancies' had VASP's energies for the supercells, and not our DFT code's. The cells weren't relaxed again in our DFT code, which would usually change the energies only slightly."}, "notes": ["Charges from +1 to −1 were calculated, in a supercell of 50 atoms whose images lie 10.7 Å apart. There, at one mean-value k-point, away from Γ, VASP relaxed eight defect structures with PBEsol, and then, with r²SCAN, the best at each charge that the defect held. A relaxation stops, often at its first step in the second functional, once it is predicted to gain under 4 meV more in the first or 8 meV in the second, and that gain is counted. One that runs out of steps may have up to 50 meV left. The size correction (after Kumagai and Oba) uses a static permittivity of 10.4 to 19.9 by axis.", "The remaining notes are on the crystal's structure and ground state.", "r²SCAN puts Cu's and Ag's filled d levels too high, so such a compound's gap is typically 0.8 to 1.5 eV too narrow, and can close."], "caution": "Some of these results are doubtful; see the notes after them.", "structure": {"origin_choice": 2, "cell": {"a": 5.856, "c": 10.813}, "sites": [["Ag", "8c", 0, 0, 0], ["Ba", "4b", 0, 0.25, 0.375], ["O", "8e", 0, 0.25, 0.1363]], "relaxed_in": "r²SCAN", "starting_structure": "a calculated one from the Materials Project"}, "values": {"host_band_gap_eV": 3.06, "stable_charges": [0, -1], "transition_levels": [{"charges": "0/-1", "above_valence_band_eV": 0.06, "below_conduction_band_eV": 3.0, "kind": "shallow acceptor"}], "formation_energy_with_fermi_level_at_valence_band_top_eV": {"0": 1.02, "-1": 1.08}, "formation_energy_with_fermi_level_in_mid_gap_eV": -0.45, "growth_for_these_energies": {"chemical_potentials_from_elements_at_0_K_eV": {"K": -1.97, "Ba": -5.09}, "in_equilibrium_with": ["the phases into which the crystal would decompose, in its place", "elemental Ag", "solid BaAgO₂ from the Materials Project", "solid Ba₂AgO₃ (structure by analogy)", "solid KAgO from the Materials Project"]}}, "ground_state": {"method": "r²SCAN", "program": "our DFT code", "energy_above_hull_meV_per_atom": 17, "magnetic_order": "none"}, "notes_on_the_results": {"notes": ["Aligned by the mean electrostatic potential, HSE06's valence-band top lies 0.65 eV below r²SCAN's, and its conduction-band bottom 0.27 eV above r²SCAN's, whose gap is 2.13 eV with the supercell's settings. Unless it is said below, a deep level stays put while those edges move, so its depth changes by that edge's shift.", "The formation energies and levels are from single points in our DFT code with r²SCAN, at the same k-point, on the structures that VASP relaxed: the perfect cell's and the defect's at a charge of −1. The elements' energies are our DFT code's too, as the chemical potentials are. The structures, the spins, the orbitals that decide which states count and the band masses are VASP's. So are r²SCAN's own gap and band edges above.", "The level (0/−1) is shallow: no deeper state of its hole was found by a search that began in PBEsol, and a hydrogen-like model with a calculated band mass of 1.1 free-electron masses binds it by roughly 0.056 eV.", "At a charge of −1, it has 6 O at 2.64 to 3.16 Å, where Ba had 6 O at 2.58 to 2.93 Å.", "By these energies the crystal can't form from O₂ at 1000 K and 1 bar (−1.10 eV for O), so, of the growths that its competing phases allow, the one that needs the least of that gas is taken, whether or not it is the best. These energies put the crystal 17 meV per atom above its competing phases of other formulas, which is within the functional's error, so it is taken as level with them, which narrows the chemical potentials' range or fixes them.", "With the Fermi level less than 1.98 eV below the conduction-band bottom its energy is below zero, so it would form until it had pushed the Fermi level back.", "Only the nearest neighbours are listed, so longer bonds may be left out. HSE06 often makes so wide a gap too narrow, by a few tenths of an eV or, in the widest, by over 2 eV, so levels may lie further from one edge or both than is given, and one just inside the true gap may be missed. The edges' error also passes into the formation energies of charged states, and of those with a shallow or localised carrier."]}, "run_times": {"this_property": ["Our DFT code, r²SCAN single point, 3 runs: from 5 s (10 atoms, 75 k-points) to 32 s (50 atoms, 1 k-point) on 4 vCPUs (Intel Xeon), summing to 63 s.", "Our DFT code, HSE06 single point (10 atoms, 75 k-points): 20 s on 16 vCPUs (AMD EPYC).", "Our DFT code, r²SCAN single point with band energies (10 atoms, 5×5×5 k-mesh, bands at 4 k-points): 8 s on 4 vCPUs (AMD EPYC).", "Our DFT code, r²SCAN DFPT Γ-point phonons, permittivity and Born charges with their ground state (10 atoms, 75 k-points, further k-points of its own for the field's response): 18 s on 16 vCPUs (AMD EPYC).", "pydefect, finite-size charge corrections, 7 runs: 2 to 3 s each on 4 vCPUs (AMD EPYC), summing to 18 s.", "Its runs, timed or not, include those on the perfect crystal, and any on an element, but not those behind its hull of competing phases."]}}